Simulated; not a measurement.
{"formula": "RuAsSe", "space_group": "P2_1", "property": "point defect", "of": {"defect": "I on Se's site", "site": ["Se", "2a", 0.3461, 0.8808, 0.8799]}, "method": {"name": "r²SCAN supercell at one k-point, searched from several starting structures in PBEsol, corrected for its size, and set against HSE06's band edges", "program": "VASP 6.6.1, with our DFT code for the band edges and the permittivity, and pydefect 0.10.1 for the correction"}, "notes": ["Charges from +1 to −1 were calculated, in a supercell of 72 atoms whose images lie 11.5 Å apart. There, at one mean-value k-point, away from Γ, VASP relaxed eleven defect structures with PBEsol, and then, with r²SCAN, the best at each charge that the defect held. A relaxation stops, often at its first step in the second functional, once it is predicted to gain under 4 meV more in the first or 8 meV in the second, and that gain is counted. One that runs out of steps may have up to 50 meV left. The size correction (after Kumagai and Oba) uses a static permittivity of 23 to 26 by axis. Of two sites it is on the one that is lowest at a charge of +1, by 0.35 eV in PBEsol. Its other charges were started only there, and on another site its levels may differ.", "I₂ is taken as no richer than at 1000 K and 1 bar, and all else is at 0 K.", "Only the nearest neighbours are listed, so longer bonds may be left out."], "caution": "Some of these results are doubtful; see the notes after them.", "structure": {"cell": {"a": 6.12, "b": 6.09, "c": 6.201, "beta": 112.98}, "sites": [["Ru", "2a", 0.2243, 0, 0.4571], ["Ru", "2a", 0.2247, 0.4985, 0.9591], ["As", "2a", 0.1553, 0.1397, 0.0737], ["As", "2a", 0.3501, 0.6332, 0.3758], ["Se", "2a", 0.1603, 0.3748, 0.5672], ["Se", "2a", 0.3461, 0.8808, 0.8799]], "relaxed_in": "r²SCAN", "starting_structure": "a calculated one from the Open Quantum Materials Database"}, "values": {"host_band_gap_eV": 1.69, "stable_charges": [1, 0], "further_charges_may_be_stable": true, "transition_levels": [{"charges": "+1/0", "above_valence_band_eV": 1.64, "below_conduction_band_eV": 0.05, "kind": "shallow donor"}], "formation_energy_with_fermi_level_at_valence_band_top_eV": {"+1": 1.01, "0": 2.65}, "formation_energy_with_fermi_level_in_mid_gap_eV": 1.85, "growth_for_these_energies": {"favours_the_defect": "most", "chemical_potentials_from_elements_at_0_K_eV": {"I": -1.06, "Se": -0.86}, "in_equilibrium_with": ["I₂ gas at 1000 K and 1 bar", "elemental Ru", "solid RuAs₂ from the Materials Project"]}}, "ground_state": {"method": "r²SCAN", "program": "our DFT code", "energy_above_hull_meV_per_atom": 33, "magnetic_order": "none"}, "notes_on_the_results": {"notes": ["Aligned by the mean electrostatic potential, HSE06's valence-band top lies 0.40 eV below r²SCAN's, and its conduction-band bottom 0.24 eV above r²SCAN's, whose gap is 1.04 eV with the supercell's settings. Unless it is said below, a deep level stays put while those edges move, so its depth changes by that edge's shift.", "The level (+1/0) is shallow: no deeper state of its electron was found by a search that began in PBEsol, and a hydrogen-like model with a calculated band mass of 2 free-electron masses binds it by roughly 0.045 eV.", "At a charge of +1, it has 3 Ru at 2.60 Å and 1 As at 2.72 Å, where Se had 3 Ru at 2.52 to 2.55 Å and 1 As at 2.53 Å.", "This method can miss carriers that trap themselves on low-spin Co in its oxides, so it may miss one on Ru here, and a shallow level may in truth be deep. At a charge of −1 the extra electrons spread widely from each of the search's usual starting structures that settled in PBEsol, whose conduction band lies too low. So four distorted starting structures were relaxed again at a k-point where that band lies 0.23 eV higher. None gave a settled structure with those electrons localised in the gap. A DX centre isn't ruled out.", "The remaining notes are on the crystal's structure and ground state.", "The crystal lies 33 meV per atom above another structure of this formula, one from our own calculations in space group P2_1/c.", "At its size, the gap in r²SCAN is typically 20 to 40% too narrow, by our tests, and can be under half the real one."], "on_the_method": {"known_error": "Twenty donors' levels were 0.15 eV from measured ones on average, but the seven deeper than 0.1 eV were 0.4 off and the worst 1.4; formation energies were 0.5 eV off for Schottky and Frenkel pairs, nearly all in halides, and a like calculation of neutral oxygen vacancies was 0.8 eV off."}}, "run_times": {"this_property": ["Our DFT code, r²SCAN single point (12 atoms, 48 k-points): 19 s on 4 vCPUs (Intel Xeon).", "Our DFT code, HSE06 single point with band energies (12 atoms, 72 k-points, bands at 6 k-points): 4.7 min on 16 vCPUs (Intel Xeon).", "Our DFT code, r²SCAN single point with band energies (12 atoms, 96 k-points, bands at 4 k-points): 29 s on 4 vCPUs (Intel Xeon).", "Our DFT code, r²SCAN DFPT Γ-point phonons, permittivity and Born charges with their ground state (12 atoms, 5×5×5 k-mesh, further k-points of its own for the field's response): 3.1 min on 16 vCPUs (Intel Xeon).", "pydefect, finite-size charge corrections, 10 runs: 2 to 4 s each on 4 vCPUs, summing to 26 s.", "Its runs, timed or not, include those on the perfect crystal, and any on an element, but not those behind its hull of competing phases."]}}